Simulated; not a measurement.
{"series": "Ru (in place of Mo) paired with another guest in Mo", "what_changes": "the other guest", "about": "These values are gathered from the members' own records, and the series may have further members that aren't given here. A pair of members is compared in the methods that have both. The methods disagree on it if two put it in opposite orders, each by more than any stated margin, and it's otherwise too close to tell if one is within that margin. Signs are counted likewise. A percentage is null where the mean size is within the margin. Agreement between methods doesn't show that they're right.", "quantities": [{"quantity": "the greatest binding energy among the forms calculated, positive where the two attract, in eV", "methods_and_checks": ["Plane-wave PAW DFT in VASP 6.6.1, at 0 K and with no zero-point energy, in one periodic supercell of the ideal crystal. The learned potential PET-MAD proposed starts, and r²SCAN relaxed them. PBEsol and RPBE are single points on those structures, scaled to each one's own volume, and might themselves prefer others. All three share r²SCAN's corrections for a denser k-mesh and for elastic images. Against five measured pairs of substitutional metals in Cu and Ag, r²SCAN's mean error is 0.03 eV (29%), and it missed our mark on their differences, so close members may be out of order. It binds six measured pairs with interstitial guests in Nb and Ta 8 to 80% too weakly, which met our mark for two interstitials, and missed it for an interstitial with a substitutional guest. Compounds haven't been checked. In three tests in Al and Cu, a larger cell moved r²SCAN's values by 0.001 to 0.08 eV (2 to 60%)."], "members": [{"member": "C (between the sites)", "note": "r²SCAN's are 1.92 Å apart. Its own record lists doubts.", "r²SCAN": 0.482, "PBEsol": 0.477, "RPBE": 0.422}, {"member": "Cl (in place of Mo)", "note": "r²SCAN's are 3.06 Å apart.", "r²SCAN": 0.377, "PBEsol": 0.327, "RPBE": 0.32}, {"member": "F (off-centre in a vacancy of Mo)", "note": "r²SCAN's are 3.45 Å apart. Its own record lists doubts.", "r²SCAN": 0.423, "PBEsol": 0.381, "RPBE": 0.372}, {"member": "H (between the sites)", "note": "r²SCAN's are 1.75 Å apart.", "r²SCAN": 0.107, "PBEsol": 0.126, "RPBE": 0.113}, {"member": "N (between the sites)", "note": "r²SCAN's are 1.93 Å apart. Its own record lists doubts.", "r²SCAN": 0.241, "PBEsol": 0.244, "RPBE": 0.194}, {"member": "O (between the sites)", "note": "r²SCAN's are 4.84 Å apart. Its own record lists doubts.", "r²SCAN": 0.248, "PBEsol": 0.237, "RPBE": 0.228}, {"member": "Ru (in place of Mo)", "note": "r²SCAN's are 2.92 Å apart.", "r²SCAN": 0.117, "PBEsol": 0.102, "RPBE": 0.113}, {"member": "S (in place of Mo)", "note": "r²SCAN's are 3.00 Å apart.", "r²SCAN": 0.375, "PBEsol": 0.338, "RPBE": 0.323}], "agreement": {"margin": 0.02, "all methods": {"on_each_member's_sign": {"agree": 8, "disagree": 0}, "on_each_pair's_order": {"agree": 25, "disagree": 0, "too_close_to_tell": 3}}, "PBEsol against r²SCAN": {"on_each_member's_sign": {"agree": 8, "disagree": 0}, "on_each_pair's_order": {"agree": 25, "disagree": 0, "too_close_to_tell": 3}, "mean_difference": -0.0172, "mean_absolute_difference_as_percent_of_the_mean_size": 7.7, "mean_absolute_difference_in_changes_between_members_as_percent_of_their_mean_size": 17.2}, "RPBE against r²SCAN": {"on_each_member's_sign": {"agree": 8, "disagree": 0}, "on_each_pair's_order": {"agree": 25, "disagree": 0, "too_close_to_tell": 3}, "mean_difference": -0.0356, "mean_absolute_difference_as_percent_of_the_mean_size": 12.5, "mean_absolute_difference_in_changes_between_members_as_percent_of_their_mean_size": 17.6}}}, {"quantity": "the binding energy of the closest form calculated (r²SCAN's lowest of any within 0.15 Å of the least distance), positive where the two attract, in eV", "methods_and_checks": ["Plane-wave PAW DFT in VASP 6.6.1, at 0 K and with no zero-point energy, in one periodic supercell of the ideal crystal. The learned potential PET-MAD proposed starts, and r²SCAN relaxed them. PBEsol and RPBE are single points on those structures, scaled to each one's own volume, and might themselves prefer others. All three share r²SCAN's corrections for a denser k-mesh and for elastic images. Against five measured pairs of substitutional metals in Cu and Ag, r²SCAN's mean error is 0.03 eV (29%), and it missed our mark on their differences, so close members may be out of order. It binds six measured pairs with interstitial guests in Nb and Ta 8 to 80% too weakly, which met our mark for two interstitials, and missed it for an interstitial with a substitutional guest. Compounds haven't been checked. In three tests in Al and Cu, a larger cell moved r²SCAN's values by 0.001 to 0.08 eV (2 to 60%)."], "members": [{"member": "C (between the sites)", "note": "r²SCAN's are 1.92 Å apart. Its own record lists doubts.", "r²SCAN": 0.482, "PBEsol": 0.477, "RPBE": 0.422}, {"member": "Cl (in place of Mo)", "note": "r²SCAN's are 3.06 Å apart.", "r²SCAN": 0.377, "PBEsol": 0.327, "RPBE": 0.32}, {"member": "F (off-centre in a vacancy of Mo)", "note": "r²SCAN's are 2.66 Å apart. Its own record lists doubts.", "r²SCAN": 0.368, "PBEsol": 0.338, "RPBE": 0.337}, {"member": "H (between the sites)", "note": "r²SCAN's are 1.75 Å apart.", "r²SCAN": 0.107, "PBEsol": 0.126, "RPBE": 0.113}, {"member": "N (between the sites)", "note": "r²SCAN's are 1.93 Å apart. Its own record lists doubts.", "r²SCAN": 0.241, "PBEsol": 0.244, "RPBE": 0.194}, {"member": "O (between the sites)", "note": "r²SCAN's are 1.96 Å apart. Its own record lists doubts.", "r²SCAN": 0.156, "PBEsol": 0.148, "RPBE": 0.132}, {"member": "Ru (in place of Mo)", "note": "r²SCAN's are 2.92 Å apart.", "r²SCAN": 0.117, "PBEsol": 0.102, "RPBE": 0.113}, {"member": "S (in place of Mo)", "note": "r²SCAN's are 2.44 Å apart.", "r²SCAN": 0.359, "PBEsol": 0.337, "RPBE": 0.318}], "agreement": {"margin": 0.02, "all methods": {"on_each_member's_sign": {"agree": 8, "disagree": 0}, "on_each_pair's_order": {"agree": 22, "disagree": 0, "too_close_to_tell": 6}}, "PBEsol against r²SCAN": {"on_each_member's_sign": {"agree": 8, "disagree": 0}, "on_each_pair's_order": {"agree": 24, "disagree": 0, "too_close_to_tell": 4}, "mean_difference": -0.0135, "mean_absolute_difference_as_percent_of_the_mean_size": 6.9, "mean_absolute_difference_in_changes_between_members_as_percent_of_their_mean_size": 15.1}, "RPBE against r²SCAN": {"on_each_member's_sign": {"agree": 8, "disagree": 0}, "on_each_pair's_order": {"agree": 22, "disagree": 0, "too_close_to_tell": 6}, "mean_difference": -0.0322, "mean_absolute_difference_as_percent_of_the_mean_size": 12.2, "mean_absolute_difference_in_changes_between_members_as_percent_of_their_mean_size": 17.2}}}]}